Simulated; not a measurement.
{"formula": "Pt6CdSn", "space_group": "P4/mmm", "property": "optical response and colour of a metal", "method": {"name": "r²SCAN", "program": "dft", "known_error": "In our tests on 21 metals, its reflectance near 633 nm missed the measured one by 4 percentage points in the median, but by 19 to 28 in copper, TiN and AuAl₂, and in an earlier test by 38 in VN."}, "notes": ["The spectrum is that of independent particles, without local fields or spin–orbit coupling. The free electrons' damping isn't calculated, but taken as 0.1 eV. The transitions between bands are smeared by 0.1 eV, and their lifetimes, which would smooth peaks and dips, are left out.", "A reflectance is a flat surface's at normal incidence, and the colour is that of its mirror reflection in daylight. They and ε are means over polarisations. The film is free-standing and has that mean ε, and the sunlight is AM1.5G. The sphere is far smaller than the wavelength, and a value for a range is a mean over photon energy.", "The lowest plasmon is taken as the first energy at which ε₁ rises through zero with an ε₂ under 2, or under 5 if that zero is sharp. The strongest peak of energy loss can lie far higher. Over 8 eV ε₁ often grazes zero, so the plasmon can be many eV wide, and another zero could have counted. Its energy hasn't been tested against measurement."], "values": {"unscreened_plasma_energy_of_free_electrons_eV": 4.49, "least_unscreened_plasma_energy_over_polarisations_eV": 4.27, "polarisation_of_plasmon_and_onset": "none, as they are those of the mean ε", "lowest_plasmon_eV": 22.48, "interband_onset_eV": null, "reflectance_percent": {"450 nm": 58, "550 nm": 67, "633 nm": 68, "650 nm": 67}, "permittivity_at_633_nm": {"ε1": -7.7, "ε2": 40}, "interband_ε2": {"0.5 eV": 34, "0.75 eV": 41, "1 eV": 35, "1.25 eV": 24, "1.5 eV": 35, "2 eV": 38, "3 eV": 15, "5 eV": 6.4}, "plasmonic_quality_−ε1/ε2_at_633_nm": 0.19, "colour_CIELAB": {"L*": 85, "a*": -1, "b*": 6, "C*": 7}, "sunlight_absorbed_by_an_opaque_piece_percent": 37, "daylight_through_a_10_nm_film_percent": 14, "width_of_hyperbolic_range_eV": 0.0, "absorption_of_a_small_sphere_in_water_um2_per_um3": {"400 to 700 nm": 12, "700 to 1350 nm": 3.5}, "mean_interband_ε2_from_800_to_2500_nm": 34}, "structure": {"cell": {"a": 5.661, "c": 4.032}, "sites": [["Pt", "2e", 0, 0.5, 0.5], ["Pt", "4j", 0.2511, 0.2511, 0], ["Cd", "1b", 0, 0, 0.5], ["Sn", "1d", 0.5, 0.5, 0.5]], "relaxed_in": "r²SCAN", "starting_structure": "a guess, made by putting other elements into another crystal's structure, and relaxing or resizing it with learned potentials"}, "ground_state": {"method": "r²SCAN", "program": "dft", "energy_above_hull_meV_per_atom": 0, "magnetic_order": "none"}, "notes_on_the_results": {"notes": ["The free electrons' plasma energy is 4.49 eV (4.6 across c and 4.3 along c). The mean ε₁ first rises through zero at 0.99 eV, but with an ε₂ of 38 that is too damped to count as a plasmon. The lowest zero that is sharp, or has little loss, is the plasmon at 22.48 eV.", "Up to 8 eV, the mean ε₂ of the transitions between bands has a local peak of 47 at 1.8 eV. It is already over 1 at 0.3 eV, the lowest energy that is looked at, so no onset is given. A clear window, in which it stays under 1 just above the plasmon, is looked for only where the plasmon lies under 5 eV.", "At 633 nm, by axis, ε is −12 + 39i across c and 0.52 + 43i along c. Depending on the polarisation, it reflects 69% across c and 65% along c, a contrast of 4 points.", "Between 0.5 and 5 eV, a small sphere of it in water absorbs with its most prominent peak at 4.39 eV, where its cross-section for each volume is 71 μm² per μm³ and ε is −2.0 + 6.2i. The sphere's plasmon needs ε₁ near −3.5 and a small ε₂.", "From 5.57 eV to 5.81 eV, ε₁ is negative for one polarisation and positive for another, and that is the widest of several such stretches. But to count as hyperbolic it has to be larger in size than ε₂ in both, and no such range is 0.05 eV wide. Within that stretch it comes nearest at 5.73 eV, where ε is −0.35 + 5.6i across c and 0.32 + 5.8i along c."]}, "run_times": {"this_property": ["r²SCAN single point with independent-particle optics (8 atoms, 448 k-points, 112-point k-mesh for the optics, 142 bands, k·p interpolation between the k-points): 73 s on 4 vCPUs (Intel Xeon)."]}}